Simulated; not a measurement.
{"formula": "SrTiO3", "space_group": "Pm-3m", "property": "a dopant's or impurity's charge states, levels and formation energy", "of": {"defect": "interstitial F"}, "series": ["Guests between the atoms in SrTiO3 (Pm-3m)", "F between the atoms in different crystals"], "results": {"r²SCAN": {"method": {"name": "r²SCAN supercell at one k-point, searched from several starting structures in PBEsol, corrected for its size, and set against HSE06's band edges, with the energies of the states that are stable or nearly so from a larger supercell of 130 atoms", "program": "VASP 6.6.1 for the supercells and the alignment of the band edges, and our DFT code for the host's permittivities, gap in HSE06 and competing phases, with our own scripts for the search, the relaxations and the size correction", "known_error": "As it's run here, against 10 measured levels of interstitials (all in Si or Ge), this method was 0.08 eV off on average, or 7% of the gap (18% at worst), where guessing mid-gap is 27% off. Any that it didn't find in the gap (2) count as at its edge. That passed our mark. The tests of the method as it's run here weren't blind: the calculation, and our rules for which values count, were refined after results on those cases had been seen, though nothing was fitted to them. Formation energies were checked only for 8 interstitial 3d metals in Si, and were 0.43 eV (16%) from measured ones on average, and mostly too low.", "formation_energies": "They are VASP's, all lowered by 0.08 eV, which is our DFT code's difference from it on single points at a charge of +1, each with its own elements. That is because VASP's PAW files here are lighter."}, "values": {"host_band_gap_in_HSE06_eV": 3.33, "stable_charges": [1, -1], "transition_levels": [{"charges": "+1/-1", "above_valence_band_eV": 1.94, "below_conduction_band_eV": 1.39}], "formation_energy_with_fermi_level_at_valence_band_top_eV": {"+1": 0.84, "0": 3.43, "-1": 4.72}, "formation_energy_with_fermi_level_in_mid_gap_eV": 2.51, "growth_for_these_energies": {"favours_the_defect": "most", "chemical_potentials_from_elements_at_0_K_eV": {"F": -3.27}, "in_equilibrium_with": ["O₂ gas at 1000 K and 1 bar", "solid TiO₂ from the Materials Project", "solid SrF₂ from the Materials Project"]}, "further_charges_may_be_stable": true}, "bader_charges": {"method": "Bader's partition of r²SCAN's density in our DFT code, on VASP's structures and spins, in units of e. They are usually much smaller than formal charges.", "by_the_cell's_charge": {"+1": {"guest": -0.82, "nearest_neighbours": [{"element": "Sr", "count": 2, "mean_charge": 1.64, "in_the_perfect_crystal": 1.63}, {"element": "Ti", "count": 2, "mean_charge": 2.32, "in_the_perfect_crystal": 2.34}, {"element": "O", "count": 3, "mean_charge": -1.08, "in_the_perfect_crystal": -1.32}]}, "−1": {"guest": -0.79, "nearest_neighbours": [{"element": "Sr", "count": 2, "mean_charge": 1.61, "in_the_perfect_crystal": 1.63}, {"element": "Ti", "count": 2, "mean_charge": 2.33, "in_the_perfect_crystal": 2.34}, {"element": "O", "count": 3, "mean_charge": -1.25, "in_the_perfect_crystal": -1.32}]}}}, "second_code": {"method": "Our DFT code repeated the stable states in r²SCAN as single points on VASP's structures and spins, with its own PAW files and its own energies of the elements. It then searched each for a lower electronic state, with the spin free and the atoms held. The structures, the band edges, any change in a larger supercell and any hydrogen-like estimate are taken from the first calculation, so those aren't checked.", "levels_above_valence_band": {"(+1/−1)": {"VASP_eV": 1.94, "dft_eV": 1.97, "difference_as_percent_of_the_gap": 1.1}}, "formation_energy_from_the_elements_in_mid_gap": {"VASP_eV": -0.69, "dft_eV": -0.77, "difference_as_percent": -11.2}, "search_by_charge": {"+1": "It found no state more than 0.05 eV lower.", "−1": "It found no state more than 0.05 eV lower."}}}, "HSE06": {"method": {"name": "HSE06 supercell at one k-point, with the atoms relaxed from where r²SCAN left them after a search in PBEsol, and corrected for its size, with r²SCAN's changes of energy in a larger supercell of 130 atoms", "program": "Our DFT code, after the semilocal runs in VASP 6.6.1, with our own scripts for the search, the relaxations and the size correction", "known_error": "As it's run here, against 9 measured levels of interstitials (all in Si or Ge), this method was 0.13 eV off on average, or 12% of the gap (28% at worst), where guessing mid-gap is 26% off. Any that it didn't find in the gap (2) count as at its edge. That missed our pass mark, since it lacked over a fifth of the levels. It gave no value for 1 more. The tests of the method as it's run here weren't blind: the calculation, and our rules for which values count, were refined after results on those cases had been seen, though nothing was fitted to them."}, "values": {"host_band_gap_eV": 3.33, "stable_charges": [1, -1], "transition_levels": [{"charges": "+1/-1", "above_valence_band_eV": 2.13, "below_conduction_band_eV": 1.2}], "further_charges_may_be_stable": true}}, "DD-RSH-CAM": {"method": {"name": "DD-RSH-CAM supercell at one k-point, with the atoms relaxed from where r²SCAN left them after a search in PBEsol, and corrected for its size, with r²SCAN's changes of energy in a larger supercell of 130 atoms", "program": "Our DFT code, after the semilocal runs in VASP 6.6.1, with our own scripts for the search, the relaxations and the size correction", "known_error": "As it's run here, against 9 measured levels of interstitials (all in Si or Ge), this method was 0.23 eV off on average, or 20% of the gap (54% at worst), and mostly too high, where guessing mid-gap is 26% off. Any that it didn't find in the gap (2) count as at its edge. That missed our pass mark, since it lacked over a fifth of the levels. It gave no value for 1 more. The tests of the method as it's run here weren't blind: the calculation, and our rules for which values count, were refined after results on those cases had been seen, though nothing was fitted to them."}, "values": {"host_band_gap_eV": 4.27, "stable_charges": [1, -1], "transition_levels": [{"charges": "+1/-1", "above_valence_band_eV": 2.77, "below_conduction_band_eV": 1.5}], "further_charges_may_be_stable": true}}}, "agreement": "The functionals r²SCAN, HSE06 and DD-RSH-CAM agree that this defect can turn positive (a donor level) or negative (an acceptor level), and that it is stable at a charge of +1 and −1. A level counts here however deep it is, and needn't dope the crystal. Further charges may be stable in each. The one level that can be compared is (+1/−1): r²SCAN, HSE06 and DD-RSH-CAM put it 58%, 64% and 65% of the way up their gaps, and differ by 7% of the gap. These results aren't independent: the hybrids start from r²SCAN's structures and spins, or from each other's, and try no other charge, and r²SCAN takes HSE06's band edges.", "formation_energy_from_the_elements_in_mid_gap": {"about": "The guest comes from its element at 0 K, and any atom that it replaces returns to its own, so no compound limits their chemical potentials. The Fermi level is in the middle of HSE06's gap, and each method has its own lowest charge there. The elements have r²SCAN's structures and magnetic orders in each method, but for weak moments and moves worth under 0.05 eV, and any change that r²SCAN found in a larger supercell is added in each. Unless it's noted otherwise, the r²SCAN and rev-vdW-DF2 values are VASP's, shifted by our DFT code's difference from it on single points in r²SCAN. The HSE06 value comes from the same code and supercells as its levels, with no dispersion forces. The rev-vdW-DF2 value comes from single points in VASP on r²SCAN's structures and spins, at each charge within 0.5 eV of the lowest in r²SCAN. HSE06's and rev-vdW-DF2's formation energies haven't been checked against measurements.", "r²SCAN": {"program": "VASP, shifted towards our DFT code", "charge": 1, "energy_eV": -0.77}, "HSE06": {"program": "our DFT code", "charge": 1, "energy_eV": -0.74, "by_charge_with_fermi_level_at_valence_band_top_eV": {"+1": -2.4, "−1": 1.85}}, "rev-vdW-DF2": {"program": "VASP, shifted towards our DFT code", "charge": 1, "energy_eV": -0.72}, "agreement": {"on_the_sign": "they agree", "spread_eV": 0.05, "spread_as_percent_of_the_mean_size": 7}}, "explaining_quantities": {"about": "These are for the first supercell, and the charges that came out stable, except those whose energy is only an estimate. Each functional relaxes from the last one's structure, and stops once it's predicted to gain under 8 meV more (16 in r²SCAN, after its first step), so distances may be a few hundredths of an Å off its own minimum, or still the last one's. One k-point can split bonds that should be equal, by as much as 6% for a soft centre in a narrow gap, and so a splitting of that size doesn't show a real distortion. A guest's move off its site may be false too. Orbitals are Kohn–Sham ones at the supercell's one k-point, which misses the band edges, and count from that functional's own valence-band top with no correction for the cell's charge, so they aren't transition levels. The nearest atoms needn't all be bonded.", "host_band_edges_on_r²SCAN's_structure_with_the_mean_potentials_aligned": {"r²SCAN": {"valence_band_top_eV": 0.0, "conduction_band_bottom_eV": 2.24}, "HSE06": {"valence_band_top_eV": -0.7, "conduction_band_bottom_eV": 2.63}}, "r²SCAN": {"moments_and_shares": "within VASP's atomic spheres", "by_charge": {"+1": {"no_atom_moved_in_this_functional": true, "nearest_atoms_Å": {"Ti": [2.11, 2.15], "O": [2.37, 2.55, 2.57], "Sr": [2.48, 2.51]}, "largest_move_of_a_host_atom_Å": 1.91, "the_cell's_moment_μB": 0, "highest_filled_orbital": {"eV": -0.29, "percent_on_the_guest": 0}, "lowest_empty_orbital": {"eV": 2.67, "percent_on_the_guest": 0}}, "-1": {"no_atom_moved_in_this_functional": true, "nearest_atoms_Å": {"Ti": [2.11, 2.18], "O": [2.17, 2.33, 2.35], "Sr": [2.35, 2.35]}, "largest_move_of_a_host_atom_Å": 0.94, "the_cell's_moment_μB": 0, "highest_filled_orbital": {"eV": -0.04, "percent_on_the_guest": 4}, "lowest_empty_orbital": {"eV": 2.71, "percent_on_the_guest": 0}}}}, "HSE06": {"moments_and_shares": "Hirshfeld's and Voronoi's, in our DFT code", "by_charge": {"+1": {"nearest_atoms_Å": {"Ti": [2.1, 2.18], "O": [2.33, 2.54, 2.59], "Sr": [2.5, 2.51]}, "largest_move_of_a_host_atom_Å": 1.89, "the_cell's_moment_μB": 0, "highest_filled_orbital": {"eV": -0.28, "percent_on_the_guest": 0}, "lowest_empty_orbital": {"eV": 3.83, "percent_on_the_guest": 0}}, "-1": {"nearest_atoms_Å": {"Ti": [2.13, 2.18], "O": [2.17, 2.34, 2.34], "Sr": [2.34, 2.35]}, "largest_move_of_a_host_atom_Å": 0.93, "the_cell's_moment_μB": 0, "highest_filled_orbital": {"eV": -0.12, "percent_on_the_guest": 2}, "lowest_empty_orbital": {"eV": 3.86, "percent_on_the_guest": 0}}}}, "DD-RSH-CAM": {"moments_and_shares": "Hirshfeld's and Voronoi's, in our DFT code", "by_charge": {"+1": {"nearest_atoms_Å": {"Ti": [2.08, 2.2], "O": [2.3, 2.52, 2.59], "Sr": [2.5, 2.51]}, "largest_move_of_a_host_atom_Å": 1.86, "the_cell's_moment_μB": 0, "highest_filled_orbital": {"eV": -0.28, "percent_on_the_guest": 0}, "lowest_empty_orbital": {"eV": 4.77, "percent_on_the_guest": 0}}, "-1": {"nearest_atoms_Å": {"Ti": [2.12, 2.19], "O": [2.14, 2.33, 2.34], "Sr": [2.34, 2.34]}, "largest_move_of_a_host_atom_Å": 0.91, "the_cell's_moment_μB": 0, "highest_filled_orbital": {"eV": -0.13, "percent_on_the_guest": 2}, "lowest_empty_orbital": {"eV": 4.81, "percent_on_the_guest": 0}}}}}, "structure": {"host": {"relaxed_in": "r²SCAN", "relaxed_by": "our DFT code", "cell": {"a": 3.907}, "sites": [["Sr", "1a", 0, 0, 0], ["Ti", "1b", 0.5, 0.5, 0.5], ["O", "3c", 0, 0.5, 0.5]], "starting_structure": "a measured one from the Crystallography Open Database"}, "defect_in_r²SCAN": {"supercell_vectors_Å": [[3.907, 7.813, 3.907], [3.907, 3.907, -7.813], [-3.907, 7.813, -3.907]], "the_16_nearest_atoms_from_the_guest_by_charge_Å": {"+1": [["Ti", -0.06, -0.53, -2.04], ["Ti", -0.04, -0.45, 2.1], ["O", -0.02, -2.13, 1.05], ["Sr", 1.98, 1.49, 0.02], ["Sr", -2.05, 1.45, 0.03], ["O", -0.06, 1.46, -2.1], ["O", -0.07, 1.45, 2.12], ["O", 1.89, -0.51, -1.9], ["O", -1.99, -0.5, -1.83], ["O", -1.98, -0.53, 1.9], ["O", 1.88, -0.49, 2.05], ["O", -0.06, -2.44, -1.73], ["Sr", 2.1, -2.5, -0.07], ["O", -0.12, 3.28, 0.03], ["Sr", -2.15, -2.51, -0.07], ["O", -0.04, -2.54, 2.43]], "-1": [["Ti", 0.0, 1.72, -1.23], ["O", -0.02, -0.04, -2.17], ["Ti", -0.01, -1.77, -1.27], ["O", 0.01, 2.2, 0.76], ["O", -0.02, -2.23, 0.74], ["Sr", -2.2, -0.04, 0.82], ["Sr", 2.2, -0.02, 0.83], ["O", 0.04, -0.03, 2.67], ["O", -1.92, 1.81, -1.18], ["O", 1.92, 1.79, -1.2], ["O", 1.92, -1.84, -1.18], ["O", -1.93, -1.89, -1.21], ["Ti", 0.0, 1.91, 2.63], ["Ti", 0.01, -1.98, 2.59], ["O", -1.96, 1.88, 2.66], ["O", -1.96, -1.96, 2.68]]}}}, "notes": {"on all the methods": ["The perfect crystal gains by a distortion that a defect or a carrier set off in another calculation, so it is probably unstable at 0 K. These numbers count from the undistorted form, and a state whose cell has taken up that distortion comes out too low.", "Charges from +1 to −1 were calculated, in a supercell of 60 atoms whose images lie 9.6 Å apart. There, at one mean-value k-point, away from Γ, VASP relaxed 33 defect structures with PBEsol, and then, with r²SCAN, the best at each charge that the defect held. A relaxation stops, often at its first step in the second functional, once it is predicted to gain under 4 meV more in the first or 8 meV in the second (16 after its first step), and that gain is counted. One that runs out of steps may have up to 50 meV left. The size correction (after Kumagai and Oba) uses a static permittivity taken as over 200. In our DFT code's perturbation theory with r²SCAN a polar vibration is imaginary, at 91i cm⁻¹, so the crystal has no static permittivity of its own, and that vibration is taken as real and very soft. Of the structures in PBEsol, 24 began from random places, at charges of +1 and −1. Where PBEsol left other forms near the best there, the lowest few were relaxed in r²SCAN too. That stage found no clearly lower state that is counted.", "The search didn't go past a charge of +1, at which two O are bonded to each other. Such a state can often take a further hole, so a higher charge may be stable.", "Only its likeliest places and some random ones were calculated, so a lower one may have been missed.", "A guest that takes a host atom's site, and leaves that atom between the others, can count as this defect too, but the search often misses such forms. The values aren't compared with those of the two as separate defects, which may cost less.", "At a charge of +1 it has in effect taken one O's site in the first supercell, so the atom without a site is the host's.", "Only the nearest neighbours are listed, so longer bonds may be left out.", "Every value leaves out spin–orbit coupling, which in r²SCAN narrows the host's gap by 0.02 eV (1%).", "The host was relaxed with its symmetry kept. On a coarser k-mesh that both codes took, VASP's gap with the supercell's PAW files differs from our DFT code's in HSE06 by −0.077 eV (−2.3%), and in DD-RSH-CAM by −0.089 eV (−2.1%). The conduction-band bottom is set by our DFT code's gap, so depths below it from VASP's cells would change by as much against VASP's own.", "DD-RSH-CAM's share of exact exchange comes from the electronic permittivity in r²SCAN, and wasn't made self-consistent. Fitted to the screening in the random-phase approximation on r²SCAN's bands, its inverse range is 1.43 Å⁻¹.", "The search can still miss a lower structure. In 91 settled defects of a random sample, twelve further random starting structures at each charge that they held lowered the least energy at some Fermi level by over 0.1 eV in 11, in r²SCAN's first supercell. The median of those falls was 0.4 eV (17% of the gap), and the largest 1.9 eV. Counting unstable charges too, 27 of 424 states fell by over 0.1 eV. This record's values include no such further random structures.", "To scale any error here, 0.1 eV is 3% of this crystal's gap in HSE06. The tests and other runs of ours that the methods' notes cite mostly used earlier builds of the programs."], "on r²SCAN": ["Aligned by the mean electrostatic potential, HSE06's valence-band top lies 0.70 eV below r²SCAN's, and its conduction-band bottom 0.39 eV above r²SCAN's, whose gap is 2.24 eV with the supercell's settings. Unless it is said below, a deep level stays put while those edges move, so its depth changes by that edge's shift.", "With r²SCAN, VASP also relaxed the states that are stable or nearly so in a larger supercell, of 130 atoms whose images lie 12.4 Å apart, and corrected them likewise. That changed their energies by −0.12 eV at +1, −0.08 eV at 0 and −0.05 eV at −1. The results include those changes, while the structures are the first cell's. Any other charge takes the change of the nearest one that was repeated. Counting from the valence-band top, the first cell alone gave (+1/−1) at 1.90 eV. A still larger cell might move the formation energy by up to as much again, either way.", "The level (+1/−1) takes more than one electron at once (negative U), and there the charge 0 lies 0.65 eV higher.", "At a charge of −1, it has 2 Ti at 2.11 to 2.18 Å, 3 O at 2.17 to 2.35 Å and 2 Sr at 2.35 Å, and one O atom has moved 0.9 Å away from it. At a charge of +1, it has 2 Ti at 2.11 to 2.15 Å, 3 O at 2.37 to 2.57 Å and 2 Sr at 2.48 to 2.51 Å, and one O atom has moved 1.9 Å away from it, and two O have formed a bond of 1.44 Å.", "From its element at 0 K, whatever else that would form, it costs 3.27 eV less.", "F₂ and O₂ are taken as no richer than at 1000 K and 1 bar, and all else is at 0 K.", "In such a compound of Ti, HSE06's gap may be too wide as well as too narrow, and the levels' depths err with it. The edges' error also passes into the formation energies of charged states, and of those with a shallow or localised carrier.", "The chemical potentials rest on energies at 0 K in r²SCAN, by our DFT code, of the elements, the host and any competing phases, each relaxed within its symmetry and searched for lower magnetic states in small cells. Those phases were picked from lists of known and predicted crystals by earlier calculations and learned potentials' estimates, so one may have been missed. Unmeasured cells that seem to be only the host with a little of the guest weren't counted.", "Between the charges +1 and −1 this F's Bader charge changes by only 0.03 e, so the carriers that make that difference probably lie mostly on the host's atoms."], "on HSE06": ["Our DFT code then relaxed the perfect cell and three of the defect's structures in HSE06, on the same lattice. The perfect cell's atoms hardly moved. The valence-band top is the perfect cell's highest level, moved by HSE06's step from its k-point to the true top, and the gap of 3.3 eV is HSE06's by our DFT code.", "At each structure's end our DFT code searched for a lower electronic state, with the net spin free. The atoms were held in that search, so it can miss a state that is lower only once they have moved. For the states that count it found none more than 0.03 eV lower.", "With r²SCAN, VASP also relaxed the states that are stable or nearly so in a larger supercell, of 130 atoms whose images lie 12.4 Å apart, and corrected them likewise. That changed their energies by −0.12 eV at +1, −0.08 eV at 0 and −0.05 eV at −1. HSE06 wasn't run in that cell, and its energies at those charges are given the same changes. Any other charge takes the change of the nearest one that was repeated.", "As the Fermi level rises through the gap, the defect's charge goes from +1 to −1. (+1/−1) lies 2.13 eV above the valence-band top and 1.20 eV below the conduction-band bottom. It takes more than one electron at once (negative U), and there the charge 0 lies 0.75 eV higher.", "Counting from the valence-band top, the study from r²SCAN's energies, in the same gap, has (+1/−1) at 1.94 eV.", "At a charge of −1, it has 2 Ti at 2.13 to 2.18 Å, 3 O at 2.17 to 2.34 Å and 2 Sr at 2.34 Å, and one O atom has moved 0.9 Å away from it. At a charge of +1, it has 2 Ti at 2.10 to 2.18 Å, 2 O at 2.33 to 2.54 Å and 2 Sr at 2.50 Å, and one O atom has moved 1.9 Å away from it, and two O have formed a bond of 1.41 Å.", "The defect's own relaxation in HSE06 gained 0.07 eV at +1, 0.04 eV at 0 and 0.04 eV at −1.", "In such a compound of Ti, HSE06's gap may be too wide as well as too narrow, and the levels' depths err with it."], "on DD-RSH-CAM": ["Our DFT code then relaxed the perfect cell and three of the defect's structures in DD-RSH-CAM, on the same lattice. The perfect cell's atoms hardly moved. The valence-band top is the perfect cell's highest level, moved by DD-RSH-CAM's step from its k-point to the true top, and the gap of 4.3 eV is DD-RSH-CAM's by our DFT code. DD-RSH-CAM's share of exact exchange falls from 100% at short range to 18% at long range, which is the inverse of the crystal's electronic permittivity, and is half way between at 0.3 Å. Where a band edge is made of d levels whose shell isn't full, DD-RSH-CAM's gap can be far too wide: by 1 to 3 eV in the monoxides from MnO to NiO (Liu et al., 2020, J. Phys.: Condens. Matter 32, 015502). In our tests it is 0.7 eV too wide in TiO₂, whose shell is empty, and in LiCoO₂, whose cobalt has no moment, it is 6.5 eV where HSE06 gives 4.2.", "At each structure's end our DFT code searched for a lower electronic state, with the net spin free. The atoms were held in that search, so it can miss a state that is lower only once they have moved. For the states that count it found none more than 0.03 eV lower.", "With r²SCAN, VASP also relaxed the states that are stable or nearly so in a larger supercell, of 130 atoms whose images lie 12.4 Å apart, and corrected them likewise. That changed their energies by −0.12 eV at +1, −0.08 eV at 0 and −0.05 eV at −1. DD-RSH-CAM wasn't run in that cell, and its energies at those charges are given the same changes. Any other charge takes the change of the nearest one that was repeated.", "As the Fermi level rises through the gap, the defect's charge goes from +1 to −1. (+1/−1) lies 2.77 eV above the valence-band top and 1.50 eV below the conduction-band bottom. It takes more than one electron at once (negative U), and there the charge 0 lies 0.64 eV higher.", "Counting from the valence-band top, the study from r²SCAN's energies, in HSE06's gap of 3.3 eV, has (+1/−1) at 1.94 eV. That puts (+1/−1) 1.39 eV below HSE06's conduction-band bottom.", "At a charge of −1, it has 2 Ti at 2.12 to 2.19 Å, 3 O at 2.14 to 2.34 Å and 2 Sr at 2.34 Å, and one O atom has moved 0.9 Å away from it. At a charge of +1, it has 2 Ti at 2.08 to 2.20 Å, 2 O at 2.30 to 2.52 Å and 2 Sr at 2.50 Å, and one O atom has moved 1.9 Å away from it, and two O have formed a bond of 1.40 Å.", "The defect's own relaxation in DD-RSH-CAM gained 0.14 eV at +1, 0.08 eV at 0 and 0.07 eV at −1."]}, "run_times": ["HSE06 single point, with a search for lower states, in our DFT code (60 atoms): 207 s on 8 vCPUs (AMD EPYC).", "HSE06 relaxation, with a search for lower states, in our DFT code, 4 runs (60 to 61 atoms): 86 to 599 s each on 8 vCPUs (AMD EPYC, Intel Xeon).", "HSE06 band edges of the host in our DFT code (5 atoms): 6 s on 16 vCPUs (AMD EPYC).", "DD-RSH-CAM single point, with a search for lower states, in our DFT code (60 atoms): 386 s on 8 vCPUs (AMD EPYC).", "DD-RSH-CAM relaxation, with a search for lower states, in our DFT code, 4 runs (60 to 61 atoms): 120 to 825 s each on 8 vCPUs (AMD EPYC).", "DD-RSH-CAM band edges of the host in our DFT code (5 atoms): 7 s on 16 vCPUs (AMD EPYC).", "HSE06 single point of a reference in our DFT code (2 atoms): 5 s on 8 vCPUs (AMD EPYC).", "r²SCAN single point, with a search for lower states, in our DFT code, 3 runs (60 to 61 atoms): 38 to 98 s each on 8 vCPUs (AMD EPYC, Intel Xeon).", "r²SCAN single point of a reference in our DFT code (2 atoms): 5 s on 8 vCPUs (AMD EPYC)."]}